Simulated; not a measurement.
{"formula": "CaAuO2", "space_group": "C2/m", "property": "dielectric response", "method": {"name": "r²SCAN perturbation theory, at 0 K", "program": "dft", "known_error": "In our tests against measurements, in r²SCAN, electronic permittivities over 5, in transition metals' compounds, were typically 16% too high (12 crystals), and static ones under 20 in those compounds were 13% off (10, mostly measured at room temperature)."}, "notes": ["The indices and the reflectance, at normal incidence, hold well below the gap and above the vibrations, and the polarisability is by Clausius and Mossotti's relation. A single permittivity is a mean over directions, and the single index and the reflectance follow from the mean electronic permittivity. The principal indices are listed lowest first, and the birefringence is their spread.", "Tensors have x along a and y in the plane of a and b, and a Born tensor is that of the atom at its site's listed position, with a row for each direction of the field. An element's sites are numbered in the structure's order.", "The listed frequencies are harmonic, at Γ and transverse, with each degenerate set given once. Stability away from Γ wasn't calculated.", "The values leave out spin–orbit coupling.", "The remaining notes are on the crystal's structure and ground state.", "In our tests on compounds of Rh, Ir, Pd, Pt or Au with oxygen or a halogen, the gap in r²SCAN was typically 30 to 50% narrower than HSE06's, which may itself be too wide."], "caution": "Some of these results are doubtful; see the notes after them.", "structure": {"cell": {"a": 6.838, "b": 9.552, "c": 3.443, "beta": 89.82}, "sites": [["Ca", "4e", 0.25, 0.25, 0], ["Au", "2c", 0, 0, 0.5], ["Au", "2d", 0, 0.5, 0.5], ["O", "4h", 0, 0.213, 0.5], ["O", "4i", 0.2497, 0, 0.8154]], "relaxed_in": "r²SCAN", "starting_structure": "a calculated one from the Alexandria database"}, "values": {"static_permittivity": 16.1, "electronic_permittivity": 6.91, "ionic_permittivity": 9.2, "refractive_index": 2.63, "principal_refractive_indices": [2.194, 2.723, 2.916], "birefringence": 0.722, "reflectance_below_the_gap": 0.201, "electronic_polarisability_Å3_per_formula_unit": 8.9, "static_permittivity_tensor": [[15.1, 0, 1.9], [0, 18.9, 0], [1.9, 0, 14.3]], "electronic_permittivity_tensor": [[7.03, 0, 0.93], [0, 8.5, 0], [0.93, 0, 5.2]], "born_charges_e": [{"site": "Ca", "mean": 2.72, "tensor": [[2.45, 0.17, 0.03], [0.52, 3.04, 0.08], [0.01, 0.26, 2.66]]}, {"site": "Au1", "mean": 2.2, "tensor": [[2.61, 0, 1.46], [0, 2.96, 0], [0.96, 0, 1.01]]}, {"site": "Au2", "mean": 0.42, "tensor": [[1.48, 0, -1.28], [0, -0.36, 0], [-0.65, 0, 0.14]]}, {"site": "O1", "mean": -2.16, "tensor": [[-1.53, 0, 0.08], [0, -3.37, 0], [0.06, 0, -1.58]]}, {"site": "O2", "mean": -1.87, "tensor": [[-2.97, 0, -0.19], [0, -0.97, 0], [-0.23, 0, -1.66]]}], "infrared_active_frequencies_cm-1": [77, 110, 114, 122, 127, 135, 167, 203, 272, 297, 331, 344, 490, 512, 585], "permittivity_that_each_adds": [0.78, 0.09, 0.72, 1.08, 0.18, 0.78, 1.97, 0.31, 0.29, 0.89, 0.45, 0.19, 0.22, 0.75, 0.49], "other_optical_frequencies_cm-1": [230, 257, 395, 404, 497, 583], "highest_polar_longitudinal_frequency_cm-1": 651}, "ground_state": {"method": "r²SCAN", "program": "dft", "energy_above_hull_meV_per_atom": 84, "magnetic_order": "none"}, "notes_on_the_results": {"notes": ["The k-mesh may be coarse for the vibrations. It wasn't refined further, since a small error in their forces would change the static permittivity by under 4%.", "Of the 9.20 that the ions add to the mean permittivity, 1.97 comes from the vibration at 167 cm⁻¹ (kinetic energy 79% Ca and 18% Au), 1.08 from that at 122 cm⁻¹ (74% Ca and 23% Au) and 0.89 from that at 297 cm⁻¹ (85% O and 12% Ca). The lowest vibration that adds 0.1 or more is at 77 cm⁻¹ (72% Au and 21% Ca), and adds 0.78. The polar vibrations' mean frequency, weighted by what each adds and taken over inverse squares, is 147 cm⁻¹.", "The lowest optical vibration's kinetic energy is 72% Au and 21% Ca, and the highest one's 91% O.", "The structure's symmetry forbids piezoelectricity."]}, "run_times": {"this_property": ["r²SCAN DFPT Γ-point phonons, permittivity and Born charges with their ground state (8 atoms, 120 k-points, 588-point k-mesh for the density and further k-points of its own for the field's response): 1.8 min on 16 vCPUs (Intel Xeon)."]}}